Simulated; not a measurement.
{"formula": "Zr3FeRh2", "space_group": "P4/mmm", "property": "orbital make-up of the electronic states", "method": {"name": "r²SCAN, with Löwdin's projections of the states", "program": "our DFT code", "known_error": "In our tests on 61 crystals, our DFT code and VASP agreed within 0.05 eV on a centre and 1 point on a share nine times in ten, but another choice of orbitals often changes a share by 10 to 60% of itself, and typically moves a centre by 0.1 eV, or by 0.3 for an early metal's d and 0.7 for a metal's p."}, "notes": ["Our DFT code projects the states on free atoms' orbitals, made orthogonal by Löwdin's method, and our own script averages over energy, so counts and shares are approximate.", "A shell's centre is the mean energy of the middle 80% of its filled states, over all its element's atoms, and its marks are the means around their 10% and 90% points. Its count includes its share of the bonds, so a formally empty shell has one too.", "Energies are from the Fermi level, and states are counted down to −12 eV, or −17 for Zr 4d. A shell may have gaps between its marks, so its centre is a mean and needn't be a level. Weight in a distant band can pull a mark far out, and the centre too.", "Densities of states are of both spins, and are converged to about 5%, except beside narrow peaks and in dips. Those at the Fermi level are averaged over about 0.1 eV, so beside a steep edge they take in its tail.", "The rest of the states lies in shells that aren't named, such as most elements' outer s, or in no orbital, as between the atoms. Most metals' empty p shells aren't projected on, so their neighbours' counts and shares take in part of that weight.", "The remaining notes are on the crystal's structure and ground state.", "r²SCAN puts the magnetic metals Cr, Fe and Co too low in energy beside many of their compounds, so one that has been made can seem unstable, most of all where that element is among its competing phases.", "r²SCAN can give a metal moments that are too large, or that the real one lacks, and can choose the wrong order."], "values": {"filled_shells": {"Zr 4d": {"electrons_per_atom": 3.0, "centre_eV": -2.69, "lower_mark_eV": -4.6, "upper_mark_eV": -0.6}, "Fe 3d": {"electrons_per_atom": 6.9, "centre_eV": -1.86, "lower_mark_eV": -3.3, "upper_mark_eV": -0.6}, "Rh 4d": {"electrons_per_atom": 8.3, "centre_eV": -3.25, "lower_mark_eV": -4.5, "upper_mark_eV": -1.7}}, "states_at_the_fermi_level_per_eV_per_atom": 0.71, "mean_states_per_eV_per_atom_in_ranges_from_the_fermi_level": {"−1.5 to 0 eV": 0.76, "−0.3 to 0 eV": 0.68, "0 to 0.3 eV": 0.74, "0 to 1.5 eV": 1.05}, "shares_at_the_fermi_level_percent": {"Zr 4d": 47, "Rh 4d": 25, "Fe 3d": 11, "the rest": 16}, "states_at_the_fermi_level_per_eV_per_atom_of_its_element": {"Zr 4d": 0.68, "Fe 3d": 0.49, "Rh 4d": 0.54}}, "structure": {"cell": {"a": 3.264, "c": 9.737}, "sites": [["Zr", "1a", 0, 0, 0], ["Zr", "2g", 0, 0, 0.3404], ["Fe", "1d", 0.5, 0.5, 0.5], ["Rh", "2h", 0.5, 0.5, 0.1632]], "relaxed_in": "r²SCAN", "starting_structure": "a calculated one from the Alexandria database"}, "ground_state": {"method": "r²SCAN", "program": "our DFT code", "energy_above_hull_meV_per_atom": 54, "magnetic_order": "ferromagnetic"}, "notes_on_the_results": {"notes": ["Within 1.5 eV of the Fermi level the density of states, per eV and atom and averaged over about 0.1 eV, is highest (1.35) at +1.15 eV. Within 1.5 eV of the Fermi level it is lowest (0.66) at −0.60 eV."]}, "run_times": {"this_property": ["Our DFT code, r²SCAN single point with density of states (6 atoms, 484 k-points, 2,800-point k-mesh for the density of states, spin-polarised): 29 s on 16 vCPUs (AMD EPYC)."]}}